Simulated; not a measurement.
{"material": "amorphous SiO₂/largely crystalline HfO₂ with an oxide layer of 50% Ba and 50% Sc", "family": "dipole layers between amorphous silica and largely crystalline hafnia", "design": {"dopant": "Sc", "codopant": "Ba", "share": 50}, "added_cations_1e14_per_cm2": {"Ba": 3.63, "Sc": 3.63}, "method": "Learned potentials made this structure. NEP89 quenched the two films, and PET-MAD relaxed them, and then, with every mass set to 25 u, melted the middle of the stack at 5000 K, held it at 3200 K for 4.5 ps, cooled it to 1400 K in 9 ps and then to 100 K, and relaxed it. r²SCAN at 500 eV (PAW, Γ point, dipole correction) then relaxed it for up to 12 steps, towards 0.12 eV/Å. Atoms tagged 0 stayed where the potentials put them, and those tagged 2 moved as one body. The undoped stacks' and crystalline oxides' values were calculated beforehand in the DFT code, with the same PAW files. A threshold shift is the vacuum step of a blank, which is the same stack with a layer of HfO₂, less this stack's.", "check_against_measurements": "This method missed its check: for six elements, differences between mean shifts were 0.32 V off, where 0.25 was allowed and predicting no change gives 0.44. That supports a large change's direction, and not its size. The other quantities are unchecked. No measured shift was compared for Ba. Measured with Sc alone, in other stacks: −0.05 V for a whole film of its oxide, with fixed charge taken out (Adachi et al., ECS Transactions 11(4), 157, 2007).", "limits": "There is no silicon channel, gate metal or fixed charge, and the layer was put at the interface by hand. The potentials have no explicit long-range electrostatics. PET-MAD's energies favour large dipoles more than r²SCAN's do, so it probably exaggerates differences between layers. The slab's free faces can set its gap. The melt's height is fixed by an assumed volume for each oxide, which the added thickness mostly repeats.", "note": "This is one small glass. Its step scatters from glass to glass by 0.6 to 1.2 V, depending on the layer, so only the mean of many is a prediction. A state's shares are as the DFT code divides it among the atoms, and another division would give other shares.", "zero_of_the_shifts": "The blank only adds HfO₂ to HfO₂, which should shift nothing, yet its vacuum step lies 0.26 ± 0.05 V from that of the stack with no layer, for an unknown cause. So the zero of these shifts is unsure by about that much, and those from the blank were mostly more negative than the measured ones.", "threshold_shift_of_all_cells_V": {"mean": -0.88, "standard_error": 0.081, "cells": 128, "mean_from_the_stack_with_no_layer": -0.615}, "r2SCAN": {"vacuum_step_hafnia_less_silica_eV": -0.254, "slab_gap_eV": 4.095, "highest_filled_state_shares": {"O": 0.94, "Si": 0.0, "Hf": 0.04, "Sc": 0.0, "Ba": 0.02}, "lowest_empty_state_shares": {"O": 0.5, "Si": 0.06, "Hf": 0.11, "Sc": 0.27, "Ba": 0.07}, "threshold_shift_V": -1.652, "largest_force_left_eV_per_angstrom": 0.686, "dopants": {"Ba": {"effective_coordination_number": 4.64, "oxygen_bond_angstrom": 2.665, "share_of_its_oxygens_on_Si": 0.47, "share_of_its_oxygens_on_Hf": 0.42}, "Sc": {"effective_coordination_number": 4.5, "oxygen_bond_angstrom": 2.041, "share_of_its_oxygens_on_Si": 0.65, "share_of_its_oxygens_on_Hf": 0.29}}, "Si_O_Si_bridges": 43, "oxygens_on_one_Si": 11, "O_O_bonds": 0}, "structure_from_the_learned_potentials": {"cell_angstrom": [10.5, 10.5, 29.0], "elements": "O O O O O Si O Si O O O O Si O Si O Si O Si O O O O Si O Si Si Si O Si O O O Si O Si Si O Si Si O O Si O O Si O Si O O O O O O O Si Si O O O O Si O O O O O O Si O O Si O Hf O O O O Hf Hf O O Hf O O Hf O O Hf O Hf O O O O O Hf O Hf O O O O O O O Hf O O O Hf Hf Hf O O Hf O Hf Hf O O O Hf Hf Hf O O O O O O Hf Hf Hf O O Hf O O O O O O Hf Sc O O O Sc O O Sc Ba O Sc Ba O O Ba O O Ba", "tags": "000101110101011001100000000101101110000000101101110011000101111110111101122221211211221121212222121122221221211221121212221111222112111211111212111111111111111111", "positions_angstrom": [[1.98, 3.914, 7.834], [7.871, 2.614, 7.952], [5.545, 5.747, 6.456], [5.296, 8.127, 10.252], [4.013, 0.08, 5.875], [9.322, 8.388, 14.102], [4.287, 5.542, 10.616], [1.086, 4.422, 11.68], [9.98, 6.447, 5.074], [7.734, 3.478, 12.325], [4.756, 4.007, 8.223], [4.249, 1.059, 10.414], [0.583, 4.335, 8.563], [7.394, 9.551, 9.618], [4.13, 8.598, 11.22], [0.914, 9.46, 8.813], [7.845, 2.907, 6.336], [1.591, 2.89, 11.949], [2.218, 10.313, 9.423], [8.814, 4.104, 5.815], [8.344, 1.584, 5.501], [6.611, 7.559, 8.133], [1.002, 4.284, 5.42], [5.262, 9.753, 6.492], [1.362, 9.98, 6.299], [8.335, 0.04, 6.023], [10.143, 5.045, 5.914], [7.904, 1.855, 12.003], [5.351, 8.254, 5.868], [4.536, 4.235, 14.905], [8.922, 1.263, 13.028], [2.798, 0.661, 8.127], [10.33, 4.738, 12.621], [4.907, 0.783, 11.841], [1.729, 0.924, 10.482], [9.176, 7.733, 5.712], [5.084, 4.227, 6.654], [10.095, 8.07, 7.009], [2.203, 3.553, 6.246], [0.196, 9.522, 7.364], [6.27, 3.27, 6.086], [4.989, 9.603, 8.079], [2.8, 2.006, 11.101], [9.394, 0.018, 7.278], [8.433, 1.813, 10.449], [4.567, 4.137, 9.819], [2.123, 1.965, 5.941], [3.778, 5.773, 12.152], [6.401, 1.226, 12.162], [5.972, 3.74, 10.514], [6.756, 10.362, 6.363], [8.835, 9.25, 5.094], [3.874, 7.401, 12.307], [4.732, 9.716, 12.277], [10.26, 2.956, 8.736], [2.582, 0.539, 6.528], [6.294, 7.138, 6.585], [2.906, 9.108, 10.302], [7.734, 7.048, 5.904], [4.603, 5.079, 13.404], [8.369, 4.377, 9.883], [7.279, 4.496, 11.109], [3.141, 3.39, 14.962], [2.235, 5.4, 12.28], [0.006, 9.194, 15.025], [10.331, 5.324, 7.516], [3.278, 3.294, 10.231], [0.817, 4.895, 10.087], [8.73, 2.878, 9.278], [5.783, 3.222, 15.166], [3.7, 4.014, 5.837], [6.121, 8.847, 9.043], [3.638, 7.165, 18.506], [1.799, 7.432, 22.398], [5.296, 0.749, 23.926], [0.048, 1.062, 22.1], [5.295, 3.556, 23.864], [2.038, 4.828, 19.444], [8.799, 2.182, 22.394], [1.799, 1.072, 18.723], [0.606, 1.74, 14.976], [1.796, 0.749, 23.921], [3.669, 3.534, 19.727], [10.369, 7.752, 18.301], [5.3, 8.809, 23.872], [5.3, 7.433, 22.403], [7.198, 2.452, 18.239], [1.686, 10.217, 20.179], [3.549, 10.098, 23.498], [1.689, 7.68, 20.168], [0.05, 10.1, 23.496], [7.104, 7.586, 18.345], [3.548, 1.064, 22.106], [8.799, 5.997, 23.924], [5.294, 5.996, 23.926], [7.052, 8.841, 21.921], [1.508, 9.257, 16.386], [0.048, 6.316, 22.104], [8.952, 1.322, 18.335], [5.304, 7.697, 20.369], [1.797, 5.996, 23.919], [3.548, 6.316, 22.104], [1.795, 3.556, 23.859], [7.048, 6.317, 22.111], [5.37, 8.106, 16.416], [3.542, 3.586, 21.909], [0.046, 4.845, 23.488], [5.308, 9.979, 19.3], [0.048, 8.836, 21.918], [1.808, 7.316, 16.547], [0.078, 3.818, 19.751], [3.544, 4.846, 23.49], [5.297, 2.182, 22.397], [8.958, 2.388, 20.171], [8.72, 4.117, 15.118], [7.05, 10.099, 23.502], [5.358, 2.518, 20.338], [1.797, 2.181, 22.39], [6.9, 8.892, 19.842], [1.802, 8.807, 23.867], [8.797, 3.558, 23.862], [0.043, 3.587, 21.905], [1.631, 6.579, 18.436], [5.373, 6.55, 17.564], [10.456, 9.095, 19.786], [8.605, 10.142, 19.423], [7.046, 3.59, 21.911], [7.048, 1.067, 22.112], [8.8, 8.808, 23.876], [9.739, 8.285, 12.569], [3.394, 2.2, 18.245], [7.046, 4.847, 23.495], [6.897, 3.786, 19.683], [3.612, 8.843, 19.734], [8.811, 7.686, 20.302], [8.803, 0.75, 23.923], [8.753, 6.365, 18.613], [1.745, 2.443, 20.296], [5.165, 4.804, 19.169], [8.707, 4.918, 19.984], [0.264, 10.382, 17.866], [3.557, 8.84, 21.916], [8.836, 6.894, 14.598], [8.8, 7.435, 22.404], [7.396, 3.419, 16.316], [10.462, 5.23, 18.117], [8.412, 1.421, 16.379], [2.79, 10.409, 15.354], [2.385, 1.592, 14.348], [0.186, 2.449, 18.226], [8.108, 9.442, 14.44], [8.668, 5.207, 13.49], [0.692, 4.306, 15.636], [7.385, 5.907, 11.86], [9.38, 0.632, 14.791], [9.133, 7.88, 10.291], [4.681, 5.395, 16.049], [7.321, 5.105, 17.691], [5.052, 0.324, 16.876], [3.639, 1.605, 12.602], [2.855, 9.822, 17.988], [6.092, 7.876, 14.083]]}, "structure_after_r2SCAN": {"cell_angstrom": [10.5, 10.5, 29.0], "elements": "O O O O O Si O Si O O O O Si O Si O Si O Si O O O O Si O Si Si Si O Si O O O Si O Si Si O Si Si O O Si O O Si O Si O O O O O O O Si Si O O O O Si O O O O O O Si O O Si O Hf O O O O Hf Hf O O Hf O O Hf O O Hf O Hf O O O O O Hf O Hf O O O O O O O Hf O O O Hf Hf Hf O O Hf O Hf Hf O O O Hf Hf Hf O O O O O O Hf Hf Hf O O Hf O O O O O O Hf Sc O O O Sc O O Sc Ba O Sc Ba O O Ba O O Ba", "tags": "000101110101011001100000000101101110000000101101110011000101111110111101122221211211221121212222121122221221211221121212221111222112111211111212111111111111111111", "positions_angstrom": [[1.98, 3.914, 7.834], [7.871, 2.614, 7.952], [5.545, 5.747, 6.456], [5.352, 8.237, 10.286], [4.013, 0.08, 5.875], [9.057, 8.51, 14.364], [4.218, 5.724, 10.437], [1.04, 4.508, 11.664], [9.98, 6.447, 5.074], [7.752, 3.484, 12.29], [4.756, 4.007, 8.223], [4.305, 1.218, 10.352], [0.583, 4.335, 8.563], [7.453, 9.57, 9.531], [4.13, 8.734, 11.17], [0.914, 9.46, 8.813], [7.845, 2.907, 6.336], [1.583, 2.963, 11.952], [2.178, 10.362, 9.405], [8.814, 4.104, 5.815], [8.344, 1.584, 5.501], [6.611, 7.559, 8.133], [1.002, 4.284, 5.42], [5.262, 9.753, 6.492], [1.362, 9.98, 6.299], [8.335, 0.04, 6.023], [10.143, 5.045, 5.914], [7.949, 1.895, 11.954], [5.351, 8.254, 5.868], [4.344, 4.529, 14.688], [9.046, 1.266, 12.881], [2.798, 0.661, 8.127], [10.294, 4.864, 12.591], [4.938, 0.929, 11.797], [1.758, 1.003, 10.475], [9.176, 7.733, 5.712], [5.084, 4.227, 6.654], [10.095, 8.07, 7.009], [2.203, 3.553, 6.246], [0.196, 9.522, 7.364], [6.27, 3.27, 6.086], [4.989, 9.603, 8.079], [2.857, 2.104, 11.022], [9.394, 0.018, 7.278], [8.422, 1.816, 10.391], [4.545, 4.261, 9.792], [2.123, 1.965, 5.941], [3.707, 5.934, 11.974], [6.456, 1.243, 12.158], [5.902, 3.87, 10.566], [6.756, 10.362, 6.363], [8.835, 9.25, 5.094], [3.762, 7.548, 12.207], [4.68, 9.868, 12.21], [10.26, 2.956, 8.736], [2.582, 0.539, 6.528], [6.294, 7.138, 6.585], [2.918, 9.182, 10.232], [7.734, 7.048, 5.904], [4.576, 5.233, 13.155], [8.334, 4.394, 9.863], [7.281, 4.514, 11.131], [2.926, 3.726, 14.681], [2.18, 5.543, 12.148], [-0.136, 9.478, 14.744], [10.331, 5.324, 7.516], [3.228, 3.454, 10.216], [0.766, 4.924, 10.066], [8.726, 2.908, 9.264], [5.515, 3.453, 14.998], [3.7, 4.014, 5.837], [6.148, 8.875, 9.019], [3.369, 7.717, 18.148], [1.542, 8.008, 21.943], [5.039, 1.325, 23.47], [-0.209, 1.638, 21.644], [5.038, 4.132, 23.408], [1.789, 5.38, 18.986], [8.542, 2.758, 21.938], [1.526, 1.628, 18.291], [0.605, 1.695, 15.095], [1.539, 1.325, 23.466], [3.397, 4.077, 19.287], [10.132, 8.296, 17.827], [5.043, 9.385, 23.416], [5.043, 8.009, 21.947], [6.941, 2.95, 17.878], [1.516, 10.757, 19.733], [3.292, 10.674, 23.042], [1.407, 8.242, 19.715], [-0.207, 10.676, 23.04], [6.835, 8.097, 17.881], [3.291, 1.639, 21.65], [8.542, 6.572, 23.468], [5.037, 6.571, 23.47], [6.796, 9.417, 21.465], [1.504, 9.819, 15.888], [-0.209, 6.891, 21.648], [8.703, 1.832, 18.015], [5.053, 8.239, 19.912], [1.54, 6.572, 23.464], [3.291, 6.892, 21.648], [1.538, 4.132, 23.403], [6.791, 6.893, 21.655], [5.008, 8.57, 16.079], [3.285, 4.162, 21.453], [-0.211, 5.421, 23.032], [5.072, 10.509, 18.831], [-0.209, 9.412, 21.462], [1.705, 7.895, 16.139], [-0.179, 4.409, 19.322], [3.287, 5.422, 23.034], [5.04, 2.757, 21.941], [8.712, 2.959, 19.764], [8.569, 4.498, 14.854], [6.793, 10.675, 23.046], [5.09, 3.08, 19.883], [1.54, 2.757, 21.934], [6.656, 9.404, 19.394], [1.545, 9.383, 23.412], [8.54, 4.133, 23.407], [-0.214, 4.163, 21.45], [1.38, 7.146, 17.977], [5.092, 7.034, 17.266], [10.213, 9.62, 19.325], [8.303, 10.683, 19.073], [6.789, 4.166, 21.455], [6.792, 1.643, 21.656], [8.543, 9.384, 23.42], [9.178, 7.832, 12.864], [3.091, 2.791, 17.764], [6.79, 5.422, 23.039], [6.641, 4.358, 19.252], [3.364, 9.427, 19.29], [8.561, 8.211, 19.813], [8.546, 1.326, 23.467], [8.515, 6.911, 18.043], [1.491, 2.996, 19.848], [4.878, 5.374, 18.782], [8.474, 5.491, 19.485], [-0.068, 10.938, 17.595], [3.3, 9.415, 21.46], [8.688, 7.158, 15.199], [8.543, 8.011, 21.948], [7.181, 3.86, 16.003], [10.244, 5.764, 17.669], [8.154, 1.857, 16.058], [2.852, 10.69, 14.719], [2.196, 1.934, 14.023], [-0.093, 3.027, 17.804], [7.9, 9.642, 14.51], [8.749, 5.814, 13.413], [0.49, 4.449, 15.523], [7.381, 5.97, 11.788], [9.244, 0.803, 14.747], [9.017, 7.835, 10.331], [4.5, 5.783, 15.723], [7.017, 5.576, 17.307], [4.927, 0.877, 16.409], [3.699, 1.809, 12.51], [2.628, 10.442, 17.505], [5.866, 8.051, 13.963]]}, "run_times": ["melt and quench of 2 cells with the learned potential PET-MAD, 64 runs (162 atoms): 1,989 to 7,762 s each on 4 vCPUs (AMD EPYC, Intel Xeon).", "r²SCAN relaxation, 128 runs (162 atoms): 109 to 644 s each on 16 vCPUs (AMD EPYC, Intel Xeon).", "HSE06 single point, 4 runs (162 atoms): 524 to 730 s each on 16 vCPUs (AMD EPYC)."]}